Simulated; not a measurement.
{"formula": "La2MnIr3Ge4", "space_group": "P-4m2", "property": "plasma frequency and Fermi velocity", "method": {"name": "r²SCAN", "program": "The DFT code and BoltzTraP2 26.3.1", "known_error": "In our tests on 28 metals, its plasma frequencies missed the measured ones by 13% in the median and were mostly too high, most of all in the magnets Fe and FeSn, at 1.7 and 2.6 times the measured."}, "notes": ["BoltzTraP2 interpolated the bands from 640 irreducible k-points. The sums over the Fermi surface are at 300 K, without spin–orbit coupling, averaged over magnetic domains. The plasma frequency is Drude's, unscreened. All electrons are taken to have one mean free path λ, which isn't calculated. Correlations that make electrons heavier are left out.", "These are the figures of the magnetic order that is given, and can change much with that order.", "The remaining notes are on the crystal's structure and ground state.", "r²SCAN can give a metal moments that are too large, or that the real one lacks, and can choose the wrong order."], "values": {"plasma_frequency_eV": 2.87, "rms_fermi_velocity_1e5_m_per_s": 3.26, "resistivity_times_mean_free_path_1e-16_ohm_m2": 21.9, "lowest_plasma_frequency_eV": 1.19, "highest_plasma_frequency_eV": 3.42, "resistivity_times_mean_free_path_along_best_axis_1e-16_ohm_m2": 15.9, "resistivity_times_mean_free_path_along_worst_axis_1e-16_ohm_m2": 89.9}, "structure": {"cell": {"a": 4.285, "c": 10.347}, "sites": [["La", "2g", 0, 0.5, 0.2577], ["Mn", "1a", 0, 0, 0], ["Ir", "1b", 0.5, 0.5, 0], ["Ir", "2g", 0, 0.5, 0.6228], ["Ge", "1c", 0.5, 0.5, 0.5], ["Ge", "1d", 0, 0, 0.5], ["Ge", "2g", 0, 0.5, 0.8634]], "relaxed_in": "r²SCAN", "starting_structure": "a calculated one from the Alexandria database"}, "ground_state": {"method": "r²SCAN", "program": "dft", "energy_above_hull_meV_per_atom": 30, "magnetic_order": "antiferromagnetic"}, "notes_on_the_results": {"notes": ["The plasma frequency is 3.42 eV in the ab plane and 1.19 along c, with a root mean square of 2.87. On their own k-mesh, these sums have 0.56 states per eV and atom at the Fermi level.", "The resistivity times λ is 15.9 × 10⁻¹⁶ Ω m² in the ab plane and 89.9 along c, with a harmonic mean of 21.9."]}, "run_times": {"this_property": ["r²SCAN single point with band energies, 8 runs (20 atoms, 256 k-points, spin-polarised): from 79 s (bands at 45 k-points) to 4.7 min (bands at 320 k-points) on 16 vCPUs (AMD EPYC), summing to 29 min.", "BoltzTraP2, band interpolation and Boltzmann transport, 4 runs (20 atoms, 22 bands): from 4 s (276 irreducible k-points) to 7 s (640 irreducible k-points) on 4 vCPUs, summing to 21 s.", "Together these used 7.7 vCPU-hours."]}}